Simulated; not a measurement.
{"formula": "BaMg2O3", "space_group": "Immm", "property": "Seebeck coefficient against doping and temperature", "of": {"carriers": "electrons"}, "method": {"name": "Boltzmann equation at a constant relaxation time, on r²SCAN's bands with spin–orbit coupling", "program": "The DFT code and BoltzTraP2 26.3.1"}, "notes": ["BoltzTraP2 interpolated the bands from 336 k-points that symmetry leaves distinct, and misses further points near the edges by about 1 meV.", "Each mass is that of one parabolic band with as many electrons and the same conductivity or Seebeck coefficient.", "The values without an axis are for grains of all orientations side by side.", "While one sign of carrier conducts, the coefficient depends on how the relaxation time changes with energy, and not on its length. The second set of values has scattering in proportion to the density of states, which in doped crystals missed measurements by more, nearly always falling short, and sometimes had the wrong sign.", "Doping only moves the Fermi level in the static crystal's bands, which is crude at 10²¹ per cm³. Phonon drag and polarons are left out, and whether the crystal can be so doped or so heated isn't calculated.", "The remaining notes are on the crystal's structure and ground state.", "The gap in r²SCAN is typically 20 to 30% too narrow, by our tests."], "caution": "Some of these results are doubtful; see the notes after them.", "structure": {"cell": {"a": 3.593, "b": 4.175, "c": 10.579}, "sites": [["Ba", "2a", 0, 0, 0], ["Mg", "4i", 0, 0, 0.3089], ["O", "2c", 0.5, 0.5, 0], ["O", "4j", 0.5, 0, 0.2163]], "relaxed_in": "r²SCAN", "starting_structure": "a calculated one from the Open Quantum Materials Database"}, "values": {"net_doping_per_cm3": [1e+18, 1e+19, 1e+20, 1e+21], "seebeck_coefficient_microvolt_per_K": {"300 K": [-427, -235, -82, -28], "600 K": [-522, -326, -150, -54], "900 K": [-585, -388, -204, -78]}, "seebeck_coefficient_with_scattering_by_density_of_states_microvolt_per_K": {"300 K": [-376, -189, -51, -24], "600 K": [-465, -270, -96, -37], "900 K": [-517, -320, -136, -46]}, "seebeck_coefficient_by_axis_microvolt_per_K": {"a": {"300 K": [-429, -237, -84, -31], "600 K": [-526, -330, -155, -58], "900 K": [-592, -396, -212, -83]}, "b": {"300 K": [-428, -236, -84, -31], "600 K": [-526, -330, -155, -58], "900 K": [-592, -395, -212, -83]}, "c": {"300 K": [-422, -230, -74, 12], "600 K": [-506, -309, -127, 11], "900 K": [-550, -352, -161, -4]}}, "conductivity_over_relaxation_time_1e18_per_ohm_m_s": {"300 K": [0.05, 0.49, 4.7, 37], "600 K": [0.048, 0.47, 4.6, 36], "900 K": [0.045, 0.45, 4.4, 36]}, "conductivity_over_relaxation_time_by_axis_1e18_per_ohm_m_s": {"a": {"300 K": [0.075, 0.75, 7.3, 65], "600 K": [0.074, 0.74, 7.2, 65], "900 K": [0.072, 0.72, 7.0, 64]}, "b": {"300 K": [0.044, 0.44, 4.3, 38], "600 K": [0.043, 0.43, 4.2, 38], "900 K": [0.042, 0.41, 4.1, 37]}, "c": {"300 K": [0.03, 0.29, 2.6, 6.9], "600 K": [0.026, 0.26, 2.3, 6.8], "900 K": [0.022, 0.22, 2.0, 6.5]}}, "fermi_level_above_the_conduction_band_bottom_eV": {"300 K": [-0.06, 0.0, 0.12, 0.44], "600 K": [-0.18, -0.06, 0.1, 0.44], "900 K": [-0.33, -0.15, 0.06, 0.43]}, "conductivity_mass_in_electron_masses": {"300 K": [0.57, 0.57, 0.59, 0.77], "600 K": [0.59, 0.59, 0.62, 0.78], "900 K": [0.62, 0.63, 0.65, 0.79]}, "seebeck_mass_in_electron_masses": {"300 K": [0.6, 0.6, 0.62, 0.93], "600 K": [0.63, 0.63, 0.66, 0.91], "900 K": [0.68, 0.68, 0.72, 0.9]}, "highest_power_factor_over_relaxation_time_1e10_W_per_m_K2_s": {"300 K": 3.7, "600 K": 12, "900 K": 24}, "doping_at_that_power_factor_per_cm3": {"300 K": 6e+20, "600 K": 5e+20, "900 K": 5e+20}, "seebeck_coefficient_at_that_power_factor_microvolt_per_K": {"300 K": -40, "600 K": -76, "900 K": -106}, "with_a_coefficient_of_at_least_100_microvolt_per_K": {"highest_power_factor_over_relaxation_time_1e10_W_per_m_K2_s": {"300 K": 3.5, "600 K": 11}, "doping_at_that_power_factor_per_cm3": {"300 K": 4e+19, "600 K": 3e+20}, "seebeck_coefficient_at_that_power_factor_microvolt_per_K": {"300 K": -129, "600 K": -101}}, "gap_of_these_bands_eV": 3.75}, "ground_state": {"method": "r²SCAN", "program": "dft", "energy_above_hull_meV_per_atom": 46, "magnetic_order": "none"}, "notes_on_the_results": {"notes": ["The bands have a gap of 3.75 eV, against a gap of 3.75 eV without spin–orbit coupling.", "Within 0.3 eV of their bottom, the conduction bands have minima at the zone-boundary point k = (0, 0, 1) (one valley) and at Γ (one valley, 0.28 eV higher). Here k is in the reciprocal axes of the conventional cell. Valleys with a barrier of under 15 meV between them count as one.", "The highest power factor is sought among the dopings of 10¹⁷ to 10²¹ per cm³ that give the coefficient the carriers' own sign, and leave the Fermi level within 0.5 eV of the gap. At 300 and 600 K its coefficient is under 100 μV/K in size, so the carriers' own conduction of heat would leave a poor thermoelectric."], "on_the_method": {"known_error": "In our only tests with gaps over 1 eV in r²SCAN, on three oxides and TiCoSb, whose gaps reach 2.2 eV, it fell short of all 14 measured coefficients, typically by a third."}}, "run_times": {"this_property": ["r²SCAN+SOC single point with band energies, 3 runs (6 atoms, 128 k-points): from 6 s (bands at 59 k-points) to 14 s (bands at 216 k-points) on 16 vCPUs (AMD EPYC), summing to 28 s.", "BoltzTraP2, band interpolation and Boltzmann transport (6 atoms, 6 bands, 336 irreducible k-points): 8 s on 4 vCPUs (Intel Xeon).", "BoltzTraP2, band interpolation and search for valleys (6 atoms, 6 bands, 336 irreducible k-points): 5 s on 4 vCPUs (Intel Xeon).", "Together these used 8.3 vCPU-minutes."]}}